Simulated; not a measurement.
{"film": "amorphous In–Al–Zn oxide (In:Al:Zn = 3:1:2)", "defect": "a proton", "series": "Protons in whole cells of amorphous oxides, from film to film", "method": "Plane-wave PAW DFT in our DFT code, at the one k-point (¼, ¼, ¼) and at the film's own fixed lattice. r²SCAN found the structures, with the middle of a smooth cutoff at 330 eV in the searches and then at 540 eV. HSE06, DD-PBE0 and HISS are single points at those structures, at 510 eV. DD-PBE0 has 1/ε∞ = 0.274 of exact exchange, by the film's calculated ε∞, and HISS is a double range-separated hybrid. An even number of electrons was relaxed without spin, and then tested for a lower magnetic state in r²SCAN, but not in the hybrids. \"HSE06, relaxed\" has each structure converged again in HSE06. The search alone was at the k-point (½, ½, ½). A site is named by the metals about its O in the perfect film. The proton was relaxed from three starts on every O, and from more on the lower ones, with no anneal of the film. The hydride was relaxed in holes throughout the cell, and again about the lowest. A minimum or a hop wasn't kept if its atoms that move over 0.5 Å are 20 or more, and form a chain across the cell, and so join their own images. A glass can relax for good when it's disturbed. So at low or limiting minima the defect was undone and the film relaxed, and any gain of over 0.05 eV was added back there, and at each minimum that is nearer to that film than to the first. That test can miss a gain, so a low site may still owe some of its depth to one. It can also find a gain that a form hadn't taken, which puts that form too high. At −1, H was also searched throughout the cell as a hydroxyl beside two electrons that metals trap, mostly by drawing two metals together as the O between them made way, or by making room for a lone pair on any Sn, Sb or Ge. That search was at (¼, ¼, ¼), and passed over any form whose undoing left the glass itself lower. Each such form has its own correction for images. It had no hops, so how fast it arises is unknown. Hops between those minima were then tried in rounds, the likeliest to carry the flow first, by nudged elastic bands or from guessed saddles, and each saddle was converged and relaxed down both sides. It gets the lesser of their gains, and lies no lower than either. A converged elastic band also joins its own ends, at its top, and a low one that failed to was run longer, with twice the images. A band can step over a narrow saddle or a gain, or pass through a minimum or a hop that spans the cell, and so may join its ends too low. The search paired only minima whose O lie within 3.5 Å in the perfect film, and tried at most two hops between two O. But the film can shift two O together, so a last stage also allowed pairs whose O lie further apart, and any hop that was guessed to be low. It tried those that were likely to lower the way across, in up to six rounds. The long-range barrier is the top of the lowest way that was found from a site to its own periodic image, over the cell's lowest site, without the zero-point energy. The diffusivity D is that of one defect in equilibrium on the whole periodic network, as the mean of three axes. The search aims at the lowest way in any direction, so D is often that of one channel, which repeats from cell to cell. Rates are from harmonic transition-state theory with quantum modes and no thermal expansion, times Skodje and Truhlar's tunnelling factor for a parabolic barrier. A prefactor is one saddle's rate divided by exp(−barrier/kT), so it includes the zero-point energy, which the barrier leaves out. Every method's rate has r²SCAN's prefactor, in which any other mode within 15 cm⁻¹ of zero counts as 15. The modes are the whole cell's, at the search's settings. A site's share of the time includes its vibrations' free energy, and a rate from the lowest site counts only for that site's share. Only the sites and saddles that matter most were converged at 540 eV, and have their own hybrids and modes. The rest keep the search's energies, moved as those moved on average, though a hybrid can reorder them by a few tenths of an eV. A step's free energy is never taken as lower than that of either end. Where unconverged minima more than halved D in that way, the weightiest were converged too. A missed hop would make D too low, and a missed deeper site too high. A real film also has rarer and deeper sites than one cell, and other defects that trap, so fewer defects should move more slowly there. A formation energy has the Fermi level at the same method's conduction edge, with the atoms at rest, counts O from ½O₂ and H from ½H₂, and has Kumagai and Oba's correction for a charge's images, as the mean over the cell's converged structures at that charge. The level is the Fermi level at which the lowest forms that were found at the two charges tie, wherever they lie in the cell. It's counted from that edge, so one in the gap is negative. D at the edge is for the Fermi level at the conduction edge, if the proton freely becomes the cell's lowest hydride or, where that was searched, its lowest hydroxyl beside two trapped electrons, which are assumed not to move. It counts H's own three modes in each. A hydride can in fact hop, which may raise it by several decades where the (+1/−1) level is in the gap, while a lower form at −1 would lower it. A metal counts as bonded to O and to H within 2.65 and 2.45 Å for In, 2.35 and 2.2 Å for Al and 2.5 and 2.25 Å for Zn. A bond to O is broken or made if it passes that by 0.15 Å on both sides.", "film's_making": "The film is modelled by 6 cubic and periodic cells of 154 atoms, with no surface and no hydrogen of their own. They're fully oxidised (In at +3, Al at +3, Zn at +2), so no cation dopes them, and they have no carriers. A learned potential cooled each from a melt, at 30 K/ps from 1,900 to 700 K, at no pressure. Its cations began mixed at random, and cells so small can't show whether they would separate. r²SCAN relaxed the cells to zero pressure, though a cube keeps a shear stress, mostly of 1 to 2 GPa, and aged them: it put a vacancy (neutral, and +2) or a proton at each O, or a hydride beside each metal atom, relaxed, undid that and relaxed again, and kept forms that were over 0.04 eV lower with no O–O or metal–metal bond. A wider search can still find lower ones. A sputtered or ALD film isn't made so, and its structure may differ.", "known_errors": "The following tests are of the same methods in amorphous In–Ga–Zn oxides, and not in this film. In six cells of different compositions, r²SCAN's search went on with more starts at every O and about 70% more hops, but within its limits on which minima it pairs. That moved the barrier by at most 0.04 eV (3%), and D at 300 °C by at most 0.4 of a decade. An anneal by a learned potential, of 32 ps at up to 900 K, then led to a deeper site in two, by 0.12 and 0.18 eV (9 and 15% of the barrier, and about a decade in D), or in all six, by up to 0.5, if changes that span the cell count. In 14 cells the lowest site and the two weightiest saddles were converged again in a cell eight times as large, in r²SCAN at the lower cutoff and with no new search. The heights of 27 saddles moved by 0.12 eV (root mean square; 9% of the mean barrier), and by up to 0.3, while 1 didn't converge. None of those cells was of lowered density. Some of a site's depth in a hybrid may be a gain of the film's that r²SCAN lacks. The remaining tests were of single hops in such films. At the full cutoff and with opposite finite differences, 12 hops' r²SCAN prefactors moved by 0.08 of a decade (root mean square; 20%), but the harmonic approximation itself wasn't tested. At the same structures, 31 r²SCAN barriers differed in VASP by 0.05 eV (root mean square; 6%). Against the RPA at the same structures, 36 barriers of defects with H were on average 12% lower in r²SCAN, and 7 to 8% in HSE06 and DD-PBE0, while HISS's scattered by 12%. For 24 of bare vacancies, the root mean square difference was 5% in HSE06 and DD-PBE0, 10% in r²SCAN and 14% in HISS.", "lab_check": "Nothing that this method gives for defects in this film has been checked against measurements. Against six measured amorphous oxides with Sn or Mg, HSE06's gaps were on average 31% too narrow, and HISS's and DD-PBE0's 12 and 15% off (root mean squares). What follows is of the same method in oxides of In, Ga and Zn alone. For H⁺ in crystalline In₂O₃, HSE06's diffusivity at 450 °C was 6 times the measured one, within our bar of 30 times, but its activation energy was 44% (0.21 eV) too high, which misses our bar of 25%. In amorphous InGaZnO₄, HSE06's diffusivity (a geometric mean of eight cells) was off from four measured ones by a factor of 12 (from the logarithms' root mean square), within the bar of 30, being about 12 times too low at 100 °C and 19 times too high at 400. Its activation energy was 54% (0.44 eV) over the slope through those four, which misses the bar of 25%, and the other methods' were 46 to 68% over. The search was widened after the first comparison, in which HSE06 had a factor of 14 and 61%. In crystalline ZnO, where we set no bar as measured slopes disagree, HSE06's diffusivity at 300 °C was about 85 times two measured ones, which traps may lower. Models of films' anneals and transistors' drift that were built on like calculations have missed their tests against measurements.", "cell": {"name": "cell 4", "atoms": "In33 Al11 Zn22 O88", "side_Å": 12.46, "film's_density_g/cm³": 5.88, "defects_per_cm³": "5e+20"}, "search": "399 relaxations and 372 tried hops (12 of them in the last stage) gave 348 minima and 271 saddles that were kept. Of those, 7 sites and 17 tops were converged at 540 eV and kept, which in r²SCAN at 300 °C have 98% of the defect's time and 86% of the resistance. The main ones are given.", "lowest_sites": [{"site": "O 101 (InAlZn)", "hydrogen": [{"nearest_O_Å": 1.048, "next_O_Å": 1.42, "between_those_O_Å": 2.45, "nearest_O's_metals": "Al at 1.72 Å (4 O), Zn at 1.89 Å (4 O)", "Bader_charge_e": 0.65}], "film's_change": {"furthest_move": "In by 1.00 Å", "move_over_0.5_Å": "1 In, 1 Zn and 2 O", "bonds_broken": "1 In–O and 1 Zn–O", "bonds_made": "3 In–O and 1 Zn–O"}, "over_the_lowest_eV": {"r²SCAN": 0.0, "HSE06": 0.0, "DD-PBE0": 0.0, "HISS": 0.04, "HSE06, relaxed": 0.01}, "share_of_the_defect's_time_in_r²SCAN": {"100 °C": "36%", "400 °C": "23%"}}, {"site": "O 101 (InAlZn)", "hydrogen": [{"nearest_O_Å": 1.038, "next_O_Å": 1.47, "between_those_O_Å": 2.48, "nearest_O's_metals": "Al at 1.74 Å (4 O), Zn at 1.90 Å (4 O)", "Bader_charge_e": 0.65}], "film's_change": {"furthest_move": "In by 1.08 Å", "move_over_0.5_Å": "1 In", "bonds_broken": "1 In–O", "bonds_made": "2 In–O"}, "over_the_lowest_eV": {"r²SCAN": 0.04, "HSE06": 0.0, "DD-PBE0": 0.0, "HISS": 0.06, "HSE06, relaxed": 0.0}, "share_of_the_defect's_time_in_r²SCAN": {"100 °C": "13%", "400 °C": "14%"}}, {"site": "O 142 (AlZn2)", "hydrogen": [{"nearest_O_Å": 1.075, "next_O_Å": 1.38, "between_those_O_Å": 2.44, "Bader_charge_e": 0.65}], "film's_change": {"furthest_move": "In by 1.01 Å", "move_over_0.5_Å": "1 In", "bonds_broken": "2 In–O", "bonds_made": "2 In–O"}, "over_the_lowest_eV": {"r²SCAN": 0.07, "HSE06": 0.07, "DD-PBE0": 0.07, "HISS": 0.14, "HSE06, relaxed": 0.06}, "share_of_the_defect's_time_in_r²SCAN": {"100 °C": "26%", "400 °C": "32%"}}, {"site": "O 142 (AlZn2)", "hydrogen": [{"nearest_O_Å": 1.002, "next_O_Å": 1.61, "between_those_O_Å": 2.59, "Bader_charge_e": 0.64}], "film's_change": {"furthest_move": "O by 0.33 Å"}, "over_the_lowest_eV": {"r²SCAN": 0.11, "HSE06": 0.04, "DD-PBE0": 0.02, "HISS": 0.0, "HSE06, relaxed": 0.05}, "share_of_the_defect's_time_in_r²SCAN": {"100 °C": "0%", "400 °C": "1%"}}], "lowest_way_across_in_r²SCAN": {"steps": 18, "sites": "O 75 (In4), O 87 (In5), O 76 (In3Zn), O 140 (In3), O 80 (In4), O 91 (InAlZn), O 81 (In3Zn), O 75 (In4)"}, "long-range_barrier_eV": {"r²SCAN": 1.47, "HSE06": 1.42, "DD-PBE0": 1.36, "HISS": 1.38, "HSE06, relaxed": 1.43}, "its_range_across_methods": {"eV": 0.1, "percent_of_their_mean": 7}, "that_barrier_plus_the_lowest_site's_formation_energy_eV": {"r²SCAN": 0.08, "HSE06": 0.21, "DD-PBE0": 0.56, "HISS": 0.53, "HSE06, relaxed": 0.25}, "level_(+1/−1)_between_the_lowest_forms,_with_H⁻_alone_at_−1,_from_the_conduction_edge_eV": {"r²SCAN": 1.12, "HSE06": 1.02, "DD-PBE0": 0.63, "HISS": 0.68, "HSE06, relaxed": 0.99}, "that_level_with_the_lower_of_H⁻_and_a_hydroxyl_beside_two_trapped_electrons_eV": {"r²SCAN": 0.84, "HSE06": 0.58, "DD-PBE0": 0.18, "HISS": 0.21, "HSE06, relaxed": 0.56}, "methods_agree_on_that_one's_sign": true, "diffusivity": {"100 °C": {"log10_of_D_in_cm²/s": {"r²SCAN": -20.7, "HSE06": -20.7, "DD-PBE0": -20.7, "HISS": -19.8, "HSE06, relaxed": -20.9}, "range_in_decades": 1.1, "log10_of_D_at_the_edge": "the same", "proton's_over_deuteron's_in_r²SCAN": 1.2}, "200 °C": {"log10_of_D_in_cm²/s": {"r²SCAN": -16.9, "HSE06": -16.7, "DD-PBE0": -16.7, "HISS": -16.0, "HSE06, relaxed": -16.8}, "range_in_decades": 0.8, "log10_of_D_at_the_edge": "the same", "proton's_over_deuteron's_in_r²SCAN": 1.2}, "300 °C": {"log10_of_D_in_cm²/s": {"r²SCAN": -14.4, "HSE06": -14.1, "DD-PBE0": -14.1, "HISS": -13.6, "HSE06, relaxed": -14.2}, "range_in_decades": 0.7, "log10_of_D_at_the_edge": "the same", "proton's_over_deuteron's_in_r²SCAN": 1.2}, "400 °C": {"log10_of_D_in_cm²/s": {"r²SCAN": -12.6, "HSE06": -12.3, "DD-PBE0": -12.3, "HISS": -11.9, "HSE06, relaxed": -12.4}, "range_in_decades": 0.7, "log10_of_D_at_the_edge": "the same", "proton's_over_deuteron's_in_r²SCAN": 1.2}}, "Arrhenius_fit_of_D": {"activation_energy_eV": {"r²SCAN": 1.35, "HSE06": 1.39, "DD-PBE0": 1.4, "HISS": 1.3, "HSE06, relaxed": 1.4}, "log10_of_D0_in_cm²/s": {"r²SCAN": -2.5, "HSE06": -1.9, "DD-PBE0": -1.8, "HISS": -2.2, "HSE06, relaxed": -1.9}}, "notes": ["The defect was undone at 51 minima of charge +1, and gains of up to 0.06 eV were added back at 18 of all 348."], "run_times": ["rough r²SCAN relaxations of a search, in our DFT code, 57 runs (154 atoms): 36 to 376 s each on 4 vCPUs (AMD EPYC, AMD EPYC 9755, Intel Xeon).", "rough r²SCAN searches for saddles, from guesses or nudged elastic bands, with their descents, in our DFT code, 372 runs (155 atoms): 75 to 4,098 s each on 4 vCPUs (AMD EPYC, AMD EPYC 9755, Intel Xeon).", "r²SCAN relaxation and single point, in our DFT code, 7 runs (155 atoms): 188 to 513 s each on 8 vCPUs (AMD EPYC, AMD EPYC 9755, Intel Xeon).", "single points in HSE06, DD-PBE0, HISS, with the search for lower states, in our DFT code, 24 runs (155 atoms): 35 to 58 s each on one H100.", "HSE06 relaxation and single point, in our DFT code, 7 runs (155 atoms): 20 to 30 s each on one H100.", "the whole cell's rough r²SCAN force constants, by finite differences, in our DFT code, 24 runs (155 atoms): 111 to 193 s each on one H100.", "r²SCAN saddle search and single point, in our DFT code, 17 runs (155 atoms): 167 to 608 s each on 8 vCPUs (AMD EPYC, AMD EPYC 9755, Intel Xeon).", "HSE06 saddle search and single point, in our DFT code, 17 runs (155 atoms): 27 to 43 s each on one H100.", "the molecule H₂ in each method, in our DFT code (2 atoms): 158 s on 8 vCPUs (AMD EPYC)."]}